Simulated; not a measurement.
{"formula": "C14H12O8S", "space_group": "P-1", "property": "band gap", "method": {"name": "HSE06, without phonons or spin–orbit coupling, but for the values that name the coupling", "program": "dft", "known_error": "In our tests on crystals of molecules or rare-gas atoms, HSE06's gap was 2 to 4.6 eV narrower than our G₀W₀'s and 3.8 narrower than one measured band gap, though 0.3 above one edge of absorption."}, "notes": ["Coordinates of k are in the reciprocal axes of the conventional cell."], "structure": {"cell": {"a": 6.055, "b": 7.097, "c": 15.938, "alpha": 93.94, "beta": 96.92, "gamma": 109.7}, "sites": [["C", "2i", 0.003, 0.1683, 0.1548], ["C", "2i", 0.0097, 0.2577, 0.9881], ["C", "2i", 0.02, 0.3057, 0.8996], ["C", "2i", 0.1315, 0.8165, 0.296], ["C", "2i", 0.1539, 0.7382, 0.3829], ["C", "2i", 0.2062, 0.8204, 0.9817], ["C", "2i", 0.2092, 0.865, 0.8984], ["C", "2i", 0.2098, 0.694, 0.2311], ["C", "2i", 0.2191, 0.2489, 0.1254], ["C", "2i", 0.2229, 0.294, 0.0422], ["C", "2i", 0.4156, 0.7729, 0.412], ["C", "2i", 0.469, 0.726, 0.2612], ["C", "2i", 0.4783, 0.9564, 0.669], ["C", "2i", 0.4976, 0.6504, 0.3483], ["H", "2i", 0, 0.1317, 0.2196], ["H", "2i", 0.0469, 0.1847, 0.7248], ["H", "2i", 0.0832, 0.8123, 0.4297], ["H", "2i", 0.0999, 0.5354, 0.2259], ["H", "2i", 0.3701, 0.8442, 0.0235], ["H", "2i", 0.3758, 0.9258, 0.8743], ["H", "2i", 0.3191, 0.3349, 0.6306], ["H", "2i", 0.3841, 0.2753, 0.1673], ["H", "2i", 0.3899, 0.3557, 0.0185], ["H", "2i", 0.3736, 0.7969, 0.6647], ["H", "2i", 0.4485, 0.7374, 0.4765], ["H", "2i", 0.4566, 0.3432, 0.786], ["O", "2i", 0.0108, 0.5243, 0.3712], ["O", "2i", 0.1998, 0.3946, 0.8717], ["O", "2i", 0.1976, 0.7603, 0.1484], ["O", "2i", 0.2163, 0.375, 0.4791], ["O", "2i", 0.2846, 0.0232, 0.3054], ["O", "2i", 0.3591, 0.4368, 0.3395], ["O", "2i", 0.3953, 0.0612, 0.7281], ["O", "2i", 0.4483, 0.0182, 0.5879], ["S", "2i", 0.1301, 0.3526, 0.3887]], "relaxed_in": "r²SCAN+rVV10", "starting_structure": "a measured one from the Crystallography Open Database"}, "values": {"band_gap_eV": 4.25, "gap_type": "direct", "valence_top_at": "zone-boundary point k = (0.5, 0, 0)", "conduction_bottom_at": "zone-boundary point k = (0.5, 0, 0)", "least_direct_gap_eV": 4.25, "band_gap_with_spin_orbit_eV": 4.25}, "ground_state": {"method": "r²SCAN+rVV10", "program": "dft", "energy_above_hull_meV_per_atom": 282, "band_gap_eV": 3.49, "magnetic_order": "none"}, "notes_on_the_results": {"notes": ["Spin–orbit coupling doesn't change the gap in r²SCAN on this structure, and so is taken not to change HSE06's.", "The remaining notes are on the crystal's structure and ground state.", "Its volume ends 6% smaller than in the measured structure from which it began. The calculation leaves out thermal and zero-point expansion."]}, "run_times": {"this_property": ["HSE06 single point with band energies (70 atoms, 12 k-points, bands at 6 k-points): 29 s on 32 vCPUs (Intel Xeon).", "r²SCAN single point, 2 runs (70 atoms): 14 s (16 k-points) and 44 s (60 k-points) on 16 vCPUs (Intel Xeon).", "r²SCAN single point with band energies, 3 runs (70 atoms, 16 k-points): from 17 s (bands at 15 k-points) to 30 s (bands at 68 k-points) on 16 vCPUs (Intel Xeon), summing to 68 s.", "r²SCAN+SOC single point with band energies (70 atoms, 16 k-points, with a search for the band edges over many further k-points): 57 s on 16 vCPUs (Intel Xeon).", "Together these used 64 vCPU-minutes.", "Of these, the runs added for a study of the band edges with spin–orbit coupling (methods run: r²SCAN, r²SCAN+SOC) used 49 vCPU-minutes.", "A calculation may also rest on runs that weren't added for it."]}}